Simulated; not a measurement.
{"formula": "AgCdAlTe3", "space_group": "Cm", "property": "point defect", "of": {"defect": "N on Te's site", "site": ["Te", "2a", 0.1602, 0, 0.8833]}, "method": {"name": "DD-RSH-CAM supercell at one k-point, with the atoms held where r²SCAN+rVV10 left them after a search in PBEsol, and corrected for its size", "program": "VASP 6.6.1, with our DFT code for the band gap and the permittivities, and pydefect 0.10.1 for the correction", "known_error": "Four deep acceptors' levels were 0.4 to 1.2 eV deeper than measured."}, "notes": ["Only the nearest neighbours are listed, so longer bonds may be left out.", "The remaining notes are on the crystal's structure and ground state.", "r²SCAN+rVV10 puts Cu's and Ag's filled d levels too high, so such a compound's gap is typically 0.6 to 1.1 eV too narrow, and can close."], "caution": "Some of these results are doubtful; see the notes after them.", "structure": {"cell": {"a": 14.828, "b": 4.427, "c": 6.434, "beta": 115.74}, "sites": [["Ag", "2a", 0, 0, 0], ["Cd", "2a", 0.3283, 0, 0.3257], ["Al", "2a", 0.6595, 0, 0.6421], ["Te", "2a", 0.1602, 0, 0.8833], ["Te", "2a", 0.5014, 0, 0.2558], ["Te", "2a", 0.8242, 0, 0.5899]], "relaxed_in": "r²SCAN+rVV10", "starting_structure": "a calculated one, made by putting other elements into a structure from the Materials Project or the Crystallography Open Database and relaxing it with the learned potential PET-OMat"}, "values": {"host_band_gap_eV": 1.65, "stable_charges": [0, -1], "further_charges_may_be_stable": true, "transition_levels": [{"charges": "0/-1", "above_valence_band_eV": null, "below_conduction_band_eV": null}]}, "ground_state": {"method": "r²SCAN+rVV10", "program": "our DFT code", "energy_above_hull_meV_per_atom": 20, "magnetic_order": "none"}, "notes_on_the_results": {"notes": ["Charges from +1 to −1 were calculated, in a supercell of 48 atoms whose images lie 10.9 Å apart. There, at one mean-value k-point, away from Γ, VASP relaxed twelve defect structures with PBEsol, and then, with r²SCAN+rVV10, the best at each charge that the defect held. A relaxation stops, often at its first step in the second functional, once it is predicted to gain under 4 meV more in the first or 8 meV in the second, and that gain is counted. One that runs out of steps may have up to 50 meV left. The size correction (after Kumagai and Oba) uses a static permittivity of 9.8 to 10.3 by axis. Of three sites it is on the one that is lowest at a charge of −1, by 0.37 and 0.59 eV in PBEsol. Its other charges were started only there, and on another site its levels may differ.", "VASP then ran DD-RSH-CAM on two of the defect's structures and on the perfect cell, with the atoms held. Those are the states that were stable in r²SCAN or might become so, and the hybrid hasn't tested any other charge. The valence-band top is the perfect cell's highest level, moved by r²SCAN's step from its k-point to the true top, and the gap of 1.6 eV is DD-RSH-CAM's by our DFT code. These values leave out spin–orbit coupling, which narrows the ground state's gap by 0.07 eV. DD-RSH-CAM's share of exact exchange falls from 100% at short range to 13% at long range, which is the inverse of the crystal's electronic permittivity, and is half way between at 0.4 Å.", "As the Fermi level rises through the gap, the defect's charge goes from 0 to −1. (0/−1) isn't settled: at a charge of 0, the search for a trapped hole found only one that has at most a quarter of its orbital on any one atom, and whose depth this method can't give. It isn't known whether the defect can turn positive.", "Counting from the valence-band top, the study from r²SCAN+rVV10's energies, in HSE06's gap of 1.3 eV, has (0/−1) not settled.", "At a charge of −1, it has 2 Al at 1.87 Å, 1 Cd at 2.29 Å and 1 Ag at 2.34 Å, where Te had 2 Al at 2.70 Å, 1 Ag at 2.79 Å and 1 Cd at 2.86 Å, and lies 0.3 Å off the site, and one Ag atom has moved 0.7 Å towards the defect's site.", "These further numbers aren't settled. By DD-RSH-CAM's own states, at 0 and −1, (0/−1) lies 0.03 eV inside the valence band."]}, "run_times": {"this_property": ["Our DFT code, r²SCAN DFPT permittivity and Born charges with their ground state (6 atoms, 135 k-points, further k-points of its own for the field's response): 39 s on 16 vCPUs (AMD EPYC).", "Our DFT code, RPA@r²SCAN dielectric matrix at one q-point with its ground state (6 atoms, 4 k-points, 794 empty bands, 150 eV screening cutoff): 16 s on 16 vCPUs (AMD EPYC).", "Our DFT code, DD-RSH-CAM single point (6 atoms, 72 k-points): 86 s on 16 vCPUs (AMD EPYC).", "Our DFT code, DD-RSH-CAM's screened stand-in single point with band energies (6 atoms, 72 k-points, bands at 2 k-points): 91 s on 16 vCPUs (AMD EPYC).", "Our DFT code, r²SCAN single point, 2 runs (6 atoms): 5 s (48 k-points) and 29 s (192 k-points) on 4 vCPUs.", "Our DFT code, r²SCAN single point with band energies (6 atoms, 135 k-points, bands at 164 k-points): 17 s on 16 vCPUs (Intel Xeon).", "Our DFT code, r²SCAN single point with band energies (6 atoms, 135 k-points, bands at 21 k-points): 22 s on 4 vCPUs (Intel Xeon Platinum 8488C).", "Our DFT code, HSE06 single point with band energies (6 atoms, 72 k-points, bands at 2 k-points): 77 s on 16 vCPUs (AMD EPYC).", "Our DFT code, HSE06 single point (6 atoms, 72 k-points): 59 s on 16 vCPUs (AMD EPYC).", "Our DFT code, r²SCAN single point with band energies (6 atoms, 135 k-points, bands at 4 k-points): 14 s on 4 vCPUs (AMD EPYC).", "Our DFT code, r²SCAN DFPT Γ-point phonons, permittivity and Born charges with their ground state (6 atoms, 135 k-points, further k-points of its own for the field's response): 66 s on 16 vCPUs (AMD EPYC).", "pydefect, finite-size charge corrections, 15 runs: 1 to 4 s each on 4 vCPUs (AMD EPYC), summing to 33 s.", "Its runs, timed or not, include those on the perfect crystal, and the semilocal search for the defect's structures."]}}